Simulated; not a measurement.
{"material": "amorphous Zr₂Al₂O₇", "defect": "Zr in place of Al", "method": "These results are calculated by density functional theory, in the hybrid HSE06 unless a key names another functional. The film is modelled by 6 periodic cells, with no surface, which were chosen from 8 for a low energy and a wide gap. First the learned potential PET-MAD-S 1.6 quenched them from the melt at about 60 K/ps, with springs to keep hot anions from pairing. r²SCAN then aged each by keeping whichever of over 100 local disturbances lowered it, and r²SCAN+rVV10 relaxed it to zero stress. Plain r²SCAN then relaxed its atoms once more. Each site is a random Al atom of a cell. The film only relaxes about the defect, and isn't melted or annealed with it, so an impurity that was there during growth may be bonded otherwise. Our plane-wave PAW DFT code relaxed each charge at fixed volume and spin, first in r²SCAN (500 eV) from distorted starts and from the neighbouring charges' structures, and then in HSE06 (450 eV) from the best of those, at Γ. Spin–orbit coupling and zero-point motion are left out. Charged cells have Kumagai and Oba's correction, and vertical levels that of Gake et al., both in our own code, with the film's dielectric constants from perturbation theory in r²SCAN, at Γ in one to three of its cells.", "known_error": "In our tests, mostly on vacancies, H and main-group guests in oxides and nitrides, a site's thermodynamic level in HSE06 moved by 0.05 eV in VASP at the same structures (root mean square), by 0.2 in a cell four times as large, and by 0.2 with 60% more starts, which moved a mean of six sites by 0.1. Most hardly moved, and a few by 1 eV or more. Those starts moved HSE06's vertical levels by 0.4 eV, and formation energies in both HSE06 and r²SCAN by 0.2, apart from two sites in Si₃N₄. Where we compared them, HSE06's gaps of such cells lay from about 1.5 eV under measured ones (SiO₂ and AlN) to about 1 over (Nb₂O₅), so whether a level near an edge is in a real film's gap isn't settled.", "check_against_measurements": "In HSE06, eleven vertical levels in amorphous oxides were 0.9 eV from measured absorption, photoemission and detrapping energies (root mean square), which misses our bar of 0.6, though an absorption also has the attraction that these leave out. The error in a change was 1.2 eV, against 2.1 for predicting none. HSE06's thermodynamic levels in two silicate glasses failed against redox potentials in melts: under 80% of pairs were in order, and changes were worse than predicting none. A melt compensates each charge and these cells don't, and the errors follow the defect's charge, by about 1 eV for each unit.", "definitions": "A level is the Fermi level at which two relaxed charges are equal in energy, whatever barrier lies between them. A vertical level keeps the atoms of its first charge, and has no attraction between electron and hole. Each method's edges are its own highest filled and lowest empty levels of the same cell with nothing added. They can be tail states, and they and the film's own traps can lie on the miscoordinated atoms that a fast quench leaves. U is the level at which a charge gains an electron less that at which it loses one. It is given only at sites where every carrier is on or beside the defect, and the spin on the Zr changes in both steps with no bond between anions made or broken, so its mean needn't be the difference of the mean levels. A carrier counts as spread if under about half of it lies in a sphere of 15 atoms' volume. So small a cell can't hold a shallow, hydrogen-like state. A state with no unpaired electron is spin-restricted. Each method has its own state of each charge, which is the lowest that it found, except that one with a spread carrier has to be 0.7 eV lower to count, and one with a carrier trapped elsewhere 0.5 eV. Charges that weren't tried can be lower, as the film itself can trap further carriers. A bond is any contact within 0.45 Å of the covalent radii's sum that no third atom bridges at over 80°. Formation energies have the Fermi level at the method's own valence edge, and exchange atoms with ω-Zr and fcc Al. They leave out what the glass itself gained, where undoing the defect shows a gain. If the Zr held all the change, its formal valence would be the charge plus 3. An atom's spin or share is that in its Voronoi cell.", "charges_tried": ["+1", "0", "−1"], "site": "6 of 6", "place_angstrom": [9.02, 8.22, 4.74], "bonds_of_the_Al_that_was_there_in_r2scan": "O at 1.75, O at 1.75, O at 1.76, O at 1.81 Å", "the_host_cells_atoms_by_number_of_bonds_in_r2scan": {"Al": {"4": 12, "5": 7, "6": 1}, "O": {"2": 2, "3": 62, "4": 5, "5": 1}, "Zr": {"5": 2, "6": 11, "7": 6, "8": 1}}, "structure_before_relaxing_made_from_the_r2scan_host": {"lattice_angstrom": [[11.048, -0.117, -0.36], [-0.117, 11.041, 0.111], [-0.36, 0.111, 11.042]], "positions_angstrom": {"Al1": [2.65, 10.62, 2.35], "Al2": [5.67, 11.03, 6.75], "Al3": [3.94, 6.44, 6.28], "Al4": [9.62, 8.71, 8.34], "Al5": [8.91, 4.61, 0.63], "Al6": [7.13, 10.67, 3.68], "Al7": [0.46, 10.47, 6.82], "Al8": [2.37, 8.99, 0.42], "Al9": [9.7, 0.18, 9.19], "Al10": [9.42, 9.19, 0.56], "Al11": [5.94, 4.72, 7.82], "Al12": [8.61, 5.56, 3.72], "Al13": [2.95, 0.6, 6.79], "Al14": [5.96, 3.73, -0.02], "Al15": [3.17, 3.67, 6.39], "Al16": [4.29, 1.49, 4.34], "Al17": [1.43, 1.29, 10.84], "Al18": [8.94, 4.15, 6.28], "Al19": [6.25, 3.6, 3.49], "O20": [9.26, 1.82, 7.86], "O21": [4.35, 4.64, -0.03], "O22": [7.74, 8.59, 0.64], "O23": [0.22, 1.42, 3.34], "O24": [2.82, 5.28, 5.41], "O25": [0.23, 1.05, 9.61], "O26": [1.49, 5.88, 9.6], "O27": [1.78, 10.68, 0.77], "O28": [10.72, 8.59, 4.51], "O29": [8.55, 9.6, 3.78], "O30": [1.68, 7.55, 1.0], "O31": [3.62, 2.22, 7.44], "O32": [5.72, 3.59, 1.79], "O33": [7.41, 3.96, 7.15], "O34": [0.45, 3.9, 3.93], "O35": [10.13, 4.37, 7.55], "O36": [9.65, 5.37, 5.15], "O37": [1.59, 2.4, 1.07], "O38": [5.91, 9.32, 3.54], "O39": [2.02, 10.0, 6.14], "O40": [4.87, 10.57, 10.47], "O41": [3.09, 2.7, 4.82], "O42": [5.23, 8.0, 10.44], "O43": [5.68, 3.58, 9.15], "O44": [5.26, 7.21, 1.98], "O45": [4.41, 4.82, 7.06], "O46": [6.75, -0.06, 1.81], "O47": [1.39, 3.78, 6.79], "O48": [5.86, 2.08, 4.12], "O49": [8.96, 2.95, 1.48], "O50": [6.36, 1.15, 7.88], "O51": [6.65, 2.02, -0.24], "O52": [7.15, 5.06, 0.29], "O53": [8.7, 8.13, 6.46], "O54": [7.9, 3.97, 3.88], "O55": [1.0, 6.65, 3.8], "O56": [8.74, 3.92, 9.99], "O57": [5.43, 5.19, 3.74], "O58": [5.74, 6.82, 6.0], "O59": [4.36, 0.34, 5.65], "O60": [9.51, 10.76, 1.37], "O61": [3.49, 7.51, 7.73], "O62": [1.48, 9.86, 3.4], "O63": [1.16, 7.09, 6.46], "O64": [2.97, 2.02, 10.27], "O65": [9.52, 2.61, 5.52], "O66": [2.39, 8.85, 9.79], "O67": [6.97, 10.97, 5.52], "O68": [7.81, 7.06, 4.05], "O69": [10.34, 8.38, 1.8], "O70": [2.74, 4.47, 2.14], "O71": [0.64, 3.54, 9.71], "O72": [1.23, 1.02, 7.15], "O73": [7.97, 8.18, 8.98], "O74": [3.69, 7.66, 4.8], "O75": [0.21, 9.27, 8.04], "O76": [6.46, 6.23, 8.55], "O77": [0.48, 5.0, 0.7], "O78": [8.52, 1.05, 3.35], "O79": [5.72, 9.39, 7.47], "O80": [10.39, -0.08, 5.23], "O81": [10.4, 7.07, 8.55], "O82": [3.71, 9.41, 1.6], "O83": [3.69, 10.89, 8.27], "O84": [8.41, 0.96, 10.11], "O85": [9.07, 6.34, 10.84], "O86": [3.33, 1.05, 2.92], "O87": [9.8, 9.58, 10.03], "O88": [9.45, 5.4, 2.22], "O89": [9.04, 10.43, 7.76], "Zr90": [1.86, 2.72, 3.06], "Zr91": [5.63, 7.43, 3.99], "Zr92": [5.73, 9.27, 1.1], "Zr93": [1.75, 8.39, 4.85], "Zr94": [8.14, 1.14, 1.0], "Zr95": [4.26, 9.05, 9.01], "Zr96": [6.95, 7.81, 7.28], "Zr97": [9.71, 2.69, 3.41], "Zr98": [2.29, 4.18, 0.01], "Zr99": [0.23, 2.64, 8.04], "Zr100": [0.19, 6.7, 1.95], "Zr101": [4.57, 1.44, 9.24], "Zr102": [10.38, 5.26, 9.42], "Zr103": [4.54, 5.3, 1.92], "Zr104": [7.62, 2.53, 8.98], "Zr105": [0.82, 5.32, 5.46], "Zr106": [10.43, 10.3, 3.2], "Zr107": [8.82, 0.69, 6.12], "Zr108": [1.4, 7.54, 8.45], "Zr109": [7.1, 7.05, 10.41], "Zr110": [9.02, 8.22, 4.74]}}, "gap_in_hse06_ev": 5.43, "gap_in_r2scan_ev": 4.22, "levels": [{"charges": "+1/0", "above_valence_edge_in_hse06_ev": 4.37, "below_conduction_edge_in_hse06_ev": 1.06, "above_valence_edge_in_r2scan_ev": 3.49}, {"charges": "0/−1", "above_valence_edge_in_hse06_ev": 4.22, "below_conduction_edge_in_hse06_ev": 1.21, "above_valence_edge_in_r2scan_ev": 3.41}, {"charges": "+1/−1", "above_valence_edge_in_hse06_ev": 4.3, "below_conduction_edge_in_hse06_ev": 1.13, "above_valence_edge_in_r2scan_ev": 3.45}], "vertical_levels": [{"from_charge": "0", "to_charge": "+1", "above_valence_edge_in_hse06_ev": 2.57, "below_conduction_edge_in_hse06_ev": 2.86}], "u_by_charge_in_hse06_ev": {"0": -0.15}, "states_in_hse06": [{"charge": "+1", "unpaired_electrons": 0, "lowest_of_the_charges_tried_at_fermi_levels": "below 4.30 eV", "formation_energy_in_r2scan_ev": -3.02, "correction_included_in_hse06_ev": 0.27, "bonds_of_the_added_Zr": "O at 1.97, O at 2.00, O at 2.03, O at 2.14, O at 2.40, O at 2.45, O at 2.55 Å", "unpaired_electrons_tried_in_either_method": [0], "starts": {"HSE06": 1, "r²SCAN": 7}, "largest_force_ev_per_angstrom": 0.025, "relaxed_positions_of_atoms_that_moved_over_0.15_angstrom": {"Al4": [9.68, 8.73, 8.48], "Al9": [9.76, 0.11, 9.32], "Al10": [9.41, 9.11, 0.71], "Al12": [8.34, 5.41, 3.56], "Al19": [6.11, 3.5, 3.4], "O20": [9.28, 1.99, 7.83], "O23": [0.24, 1.58, 3.32], "O24": [2.66, 5.35, 5.53], "O28": [10.91, 9.1, 4.9], "O30": [1.52, 7.65, 1.16], "O35": [10.32, 4.52, 7.31], "O36": [9.39, 5.47, 5.04], "O48": [5.83, 1.95, 4.01], "O53": [8.7, 7.99, 6.3], "O54": [7.78, 3.81, 3.71], "O55": [0.46, 6.86, 4.07], "O63": [1.03, 7.13, 6.52], "O65": [9.37, 2.71, 5.42], "O68": [7.64, 6.96, 3.72], "O69": [10.09, 8.16, 2.04], "O78": [8.66, 1.0, 3.27], "O80": [10.38, 0.24, 5.3], "O88": [9.44, 5.2, 2.22], "Zr105": [0.69, 5.27, 5.73], "Zr106": [10.4, 10.59, 3.34], "Zr110": [9.45, 7.81, 4.48]}}, {"charge": "0", "unpaired_electrons": 1, "carriers": "on or beside the defect", "formation_energy_in_r2scan_ev": 0.47, "bonds_of_the_added_Zr": "O at 1.95, O at 1.99, O at 2.02, O at 2.10, O at 2.39 Å", "atoms_with_most_spin": [{"atom": "Zr96", "spin": 0.24, "from_the_added_atom_angstrom": 3.3, "bonds": "O at 1.99, O at 2.02, O at 2.04, O at 2.05, O at 2.09 Å"}, {"atom": "Zr110", "spin": 0.24}, {"atom": "Zr91", "spin": 0.16, "from_the_added_atom_angstrom": 3.5, "bonds": "O at 1.99, O at 2.09, O at 2.09, O at 2.10, O at 2.15, O at 2.37 Å"}], "unpaired_electrons_tried_in_either_method": [1], "starts": {"HSE06": 1, "r²SCAN": 7}, "largest_force_ev_per_angstrom": 0.021, "relaxed_positions_of_atoms_that_moved_over_0.15_angstrom": {"Al7": [0.4, 10.38, 6.71], "Al12": [8.47, 5.41, 3.51], "O20": [9.26, 2.0, 7.79], "O28": [10.85, 8.94, 4.8], "O35": [10.28, 4.51, 7.35], "O36": [9.41, 5.55, 5.06], "O48": [5.84, 1.97, 4.03], "O53": [8.87, 8.05, 6.69], "O54": [7.84, 3.83, 3.71], "O55": [0.8, 6.72, 3.92], "O65": [9.42, 2.72, 5.41], "O68": [7.65, 6.9, 3.62], "O69": [10.21, 8.25, 1.96], "O80": [10.36, 0.14, 5.23], "O88": [9.53, 5.2, 2.17], "Zr105": [0.77, 5.29, 5.61], "Zr106": [10.4, 10.45, 3.27], "Zr110": [9.11, 7.9, 4.76]}}, {"charge": "−1", "unpaired_electrons": 0, "carriers": "on or beside the defect", "lowest_of_the_charges_tried_at_fermi_levels": "above 4.30 eV", "formation_energy_in_r2scan_ev": 3.88, "correction_included_in_hse06_ev": -0.1, "bonds_of_the_added_Zr": "O at 1.96, O at 2.01, O at 2.09, O at 2.12, O at 2.39 Å", "other_minima": [{"uncorrected_energy_over_this_in_hse06_ev": 0.76, "unpaired_electrons": 2, "carriers": "some trapped elsewhere in the film"}], "unpaired_electrons_tried_in_either_method": [0, 2], "starts": {"HSE06": 2, "r²SCAN": 10}, "largest_force_ev_per_angstrom": 0.024, "relaxed_positions_of_atoms_that_moved_over_0.15_angstrom": {"Al7": [0.36, 10.35, 6.68], "Al12": [8.51, 5.39, 3.48], "O20": [9.25, 2.0, 7.78], "O28": [10.82, 8.94, 4.83], "O35": [10.26, 4.51, 7.36], "O36": [9.39, 5.55, 5.05], "O49": [8.99, 2.86, 1.35], "O53": [8.92, 8.03, 6.74], "O54": [7.85, 3.82, 3.68], "O55": [0.82, 6.71, 3.9], "O58": [5.66, 6.68, 6.08], "O65": [9.42, 2.73, 5.4], "O68": [7.67, 6.86, 3.51], "O69": [10.24, 8.26, 1.91], "O80": [10.35, 0.15, 5.2], "O81": [10.48, 7.1, 8.69], "O88": [9.57, 5.16, 2.16], "Zr91": [5.74, 7.43, 4.14], "Zr110": [8.98, 7.89, 4.78]}}]}